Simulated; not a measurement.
{"series": "Ions by the loss of AsH3 from B(AsH3)X3, in the gas", "what_changes": "the ligand X", "about": "These values are gathered from the members' own records, and the series may have further members that aren't given here. A pair of members is compared in the methods that have both. The methods disagree on it if two put it in opposite orders, each by more than any stated margin, and it's otherwise too close to tell if one is within that margin. Signs are counted likewise. A percentage is null where the mean size is within the margin. Agreement between methods doesn't show that they're right.", "quantities": [{"quantity": "the threshold at 0 K of dissociative ionisation, in eV", "methods_and_checks": ["A threshold is the least energy that an electron has to bring for the parts at rest, with no barrier or resonance calculated, and a negative one means that the step gives out energy. Single points in PySCF, in a triple-zeta basis with diffuse functions (quadruple zeta for CCSD(T)), on ωB97X-D3(BJ) structures, with a shared spin–orbit shift and, unless the value is vertical, zero-point energy. A member may never have been made. Each ion has the lowest form that any start reached. Other isomers weren't searched for, and may lie lower. The check that follows covers only the members that are marked as within it. On 16 measured thresholds of dissociative ionisation (of halomethanes, three hydrides and three carbonyls), ωB97M-V is off by a mean of 0.25 eV (2.1%), which passes the limit of 3% that was set beforehand, as do its trends."], "members": [{"member": "e⁻ + BH3(AsH3) → BH3⁺ + AsH3 + 2 e⁻ (X = H)", "ωB97M-V": 12.48, "PBE0-D3(BJ)": 12.57, "r²SCAN-D4": 12.47, "B2GP-PLYP-D3(BJ)": 12.46, "CCSD(T)": 12.59}, {"member": "e⁻ + BMe3(AsH3) → BMe3⁺ + AsH3 + 2 e⁻ (X = Me)", "note": "BMe3(AsH3) has its AsH3 only loosely held, 3.4 Å from B at the nearest, with no true bond.", "ωB97M-V": 9.84, "PBE0-D3(BJ)": 9.67, "r²SCAN-D4": 9.51, "B2GP-PLYP-D3(BJ)": 9.86, "CCSD(T)": 10.0}, {"member": "e⁻ + BCl3(AsH3) → BCl3⁺ + AsH3 + 2 e⁻ (X = Cl)", "ωB97M-V": 11.33, "PBE0-D3(BJ)": 11.29, "r²SCAN-D4": 11.07, "B2GP-PLYP-D3(BJ)": 11.4, "CCSD(T)": 11.47}], "agreement": {"margin": 0.05, "all methods": {"on_each_member's_sign": {"agree": 3, "disagree": 0}, "on_each_pair's_order": {"agree": 3, "disagree": 0}}, "PBE0-D3(BJ) against ωB97M-V": {"on_each_member's_sign": {"agree": 3, "disagree": 0}, "on_each_pair's_order": {"agree": 3, "disagree": 0}, "mean_difference": -0.04, "mean_absolute_difference_as_percent_of_the_mean_size": 0.9, "mean_absolute_difference_in_changes_between_members_as_percent_of_their_mean_size": 9.8}, "r²SCAN-D4 against ωB97M-V": {"on_each_member's_sign": {"agree": 3, "disagree": 0}, "on_each_pair's_order": {"agree": 3, "disagree": 0}, "mean_difference": -0.2, "mean_absolute_difference_as_percent_of_the_mean_size": 1.8, "mean_absolute_difference_in_changes_between_members_as_percent_of_their_mean_size": 12.1}, "B2GP-PLYP-D3(BJ) against ωB97M-V": {"on_each_member's_sign": {"agree": 3, "disagree": 0}, "on_each_pair's_order": {"agree": 3, "disagree": 0}, "mean_difference": 0.0233, "mean_absolute_difference_as_percent_of_the_mean_size": 0.3, "mean_absolute_difference_in_changes_between_members_as_percent_of_their_mean_size": 3.4}, "CCSD(T) against ωB97M-V": {"on_each_member's_sign": {"agree": 3, "disagree": 0}, "on_each_pair's_order": {"agree": 3, "disagree": 0}, "mean_difference": 0.137, "mean_absolute_difference_as_percent_of_the_mean_size": 1.2, "mean_absolute_difference_in_changes_between_members_as_percent_of_their_mean_size": 1.9}}}]}